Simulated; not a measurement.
{"material": "amorphous Al₀.₇Ta₀.₃O₁.₈ on Si", "family": "amorphous insulators on silicon, germanium and other cubic channels", "design": {"channel": "Si", "host": "Al", "guest": "Ta", "share": 0.3, "nitrogen": 0}, "what": "one periodic stack of amorphous Al₀.₇Ta₀.₃O₁.₈ and Si(001), with two interfaces", "formula": "Al31Ta13O95Si88", "method": "A stack is periodic, with two abrupt interfaces on Si(001), and has no native oxide, interlayer, hydrogen or fixed charge. The insulator has just enough extra anions to take the electrons of the faces' cut bonds. The insulator was melted and quenched between the faces by the learned potential PET-MAD, with every mass set to 25 u, under restraints that keep the channel whole, its back bonds free of anions, the anions apart and the film unpolarised. Then r²SCAN relaxed it for up to about eight steps at one k-point, with the channel's inner planes held, and lined up the two sides by the potentials at their atoms. The insulator's edges are medians over 6 cells of the glass alone, which PET-MAD quenched and r²SCAN relaxed. They are from PBE0 with 1/ε∞ of exact exchange, in one snapshot of PET-MAD's zero-point and 300 K vibrations. The channel's edges are HSE06's at r²SCAN's lattice, with the valence edge raised as spin–orbit coupling raises r²SCAN's. The code is our DFT code, but for the channel's lattice and spin–orbit shift and the glass's ε∞, which are VASP's.", "check_against_measurements": {"summary": "This method failed its check, against internal photoemission from one group on 12 channels and photoemission from seven groups on silicon. Between channels, a change in the insulator's conduction edge over the channel's valence edge was 0.68 eV off (root mean square), where 0.5 was allowed and predicting no change gives 0.70. A change of insulator was 0.69 eV off for electrons, against 0.64, and 0.87 for holes, against 0.92. Without silica, both were about twice as far off as predicting no change. Against internal photoemission, the conduction edges of insulators other than silica lay 0.5 eV too low on silicon, on average, and 0.5 eV too high on germanium. Barriers for holes were 0.7 eV too high on average, and Al₂O₃'s and HfO₂'s on silicon 0.9 to 2.3 eV too high. Nine of the alloy channels weren't compared, SiGe among them. The channel's gap, which the barrier for electrons subtracts, is unchecked, as are the density, the permittivity and the bonds.", "properties": {}}, "caveats": ["The potential feels no long-range field, and it sets where the ions near the interface end up, and so the interface's dipole. Melting eight pairs again in r²SCAN moved their mean barriers by up to 0.7 eV, and the standard errors leave that out.", "A stack has a gap if r²SCAN gives it over 0.3 eV at its one k-point. The others are averaged in, and the mean is unsound if they are the majority.", "By our own rule, a cell is partly crystallised if its cations' strongest Bragg peak is over half a perfect crystal's. Glassy ones have 0.15 to 0.4 of it, and some lie between.", "The hybrid's gaps of these glasses can miss those of real films by about 2 eV either way. Silica's is 9.9 eV against a measured 8.9 (Afanas'ev and Stesmans, 2000)."], "why_null": "On silicon, melts by this potential put the conduction edges of Al₂O₃, AlN and ZrO₂ 0.9 to 1.7 eV below those from internal photoemission, so such melts' barriers are left null where the cations are mostly Al or mostly Zr.", "against_photoemission": "This very pair wasn't compared. In the check's Al₂O₃ on Si, the insulator's conduction edge over the channel's valence edge is 1.37 eV below the median of 4 series of measurements (whose values span 0.6 eV), and the barrier for holes is 1.87 eV above the median of 6 series of measurements (whose values span 1.0 eV). This design may miss by another amount.", "this_stack": {"electron_barrier_ev": null, "hole_barrier_ev": null, "r2scan_gap_at_one_k_point_ev": 0.469}, "mean_of_all_stacks": {"electron_barrier_ev": null, "hole_barrier_ev": null, "percent_with_a_gap": 90.0}, "partly_crystallised": false, "strongest_bragg_peak_of_the_cations": 0.179, "mean_atom_of_the_channel_faces": {"bonds_to_insulator_anions": 2.0, "bonds_to_insulator_cations": 0.0, "bonds_along_the_face": 0.0, "share_with_under_four_bonds": 0.0}, "largest_force_left_ev_angstrom": 0.112, "quench_ps": 13.8, "structure_from_learned_potential": {"lattice_angstrom": [[10.88, 0.0, 0.0], [0.0, 10.88, 0.0], [0.0, 0.0, 30.664]], "sites_fractional": [["Si", 0.9626, 0.0021, 0.4488], ["Si", 0.2833, 0.2953, 0.4488], ["Si", 0.006, 0.5383, 0.4443], ["Si", 0.2318, 0.726, 0.449], ["Si", 0.5169, 0.0317, 0.4425], ["Si", 0.7183, 0.241, 0.4445], ["Si", 0.5064, 0.4833, 0.442], ["Si", 0.7727, 0.7804, 0.4362], ["Si", 0.1232, 0.3862, 0.4051], ["Si", 0.3722, 0.139, 0.4012], ["Si", 0.1258, 0.8851, 0.4075], ["Si", 0.3799, 0.6273, 0.4027], ["Si", 0.6251, 0.3727, 0.3936], ["Si", 0.8689, 0.1383, 0.4006], ["Si", 0.6197, 0.885, 0.3982], ["Si", 0.8811, 0.6383, 0.3938], ["Si", 0.0044, 0.2561, 0.3576], ["Si", 0.2492, 0.0037, 0.3586], ["Si", 0.011, 0.7636, 0.3545], ["Si", 0.2523, 0.5026, 0.357], ["Si", 0.4974, 0.2494, 0.3527], ["Si", 0.7523, 0.005, 0.3548], ["Si", 0.499, 0.7517, 0.3559], ["Si", 0.754, 0.5035, 0.354], ["Si", 0.125, 0.125, 0.3105], ["Si", 0.375, 0.375, 0.3105], ["Si", 0.125, 0.625, 0.3105], ["Si", 0.375, 0.875, 0.3105], ["Si", 0.625, 0.125, 0.3105], ["Si", 0.875, 0.375, 0.3105], ["Si", 0.625, 0.625, 0.3105], ["Si", 0.875, 0.875, 0.3105], ["Si", 0.0, 0.0, 0.2661], ["Si", 0.25, 0.25, 0.2661], ["Si", 0.0, 0.5, 0.2661], ["Si", 0.25, 0.75, 0.2661], ["Si", 0.5, 0.0, 0.2661], ["Si", 0.75, 0.25, 0.2661], ["Si", 0.5, 0.5, 0.2661], ["Si", 0.75, 0.75, 0.2661], ["Si", 0.125, 0.375, 0.2217], ["Si", 0.375, 0.125, 0.2217], ["Si", 0.125, 0.875, 0.2217], ["Si", 0.375, 0.625, 0.2217], ["Si", 0.625, 0.375, 0.2217], ["Si", 0.875, 0.125, 0.2217], ["Si", 0.625, 0.875, 0.2217], ["Si", 0.875, 0.625, 0.2217], ["Si", 0.0, 0.25, 0.1774], ["Si", 0.25, 0.0, 0.1774], ["Si", 0.0, 0.75, 0.1774], ["Si", 0.25, 0.5, 0.1774], ["Si", 0.5, 0.25, 0.1774], ["Si", 0.75, 0.0, 0.1774], ["Si", 0.5, 0.75, 0.1774], ["Si", 0.75, 0.5, 0.1774], ["Si", 0.125, 0.125, 0.133], ["Si", 0.375, 0.375, 0.133], ["Si", 0.125, 0.625, 0.133], ["Si", 0.375, 0.875, 0.133], ["Si", 0.625, 0.125, 0.133], ["Si", 0.875, 0.375, 0.133], ["Si", 0.625, 0.625, 0.133], ["Si", 0.875, 0.875, 0.133], ["Si", 0.9994, 0.001, 0.091], ["Si", 0.2516, 0.2494, 0.0879], ["Si", 0.0014, 0.4981, 0.0873], ["Si", 0.2503, 0.7475, 0.0896], ["Si", 0.5017, 0.0019, 0.0877], ["Si", 0.7481, 0.2524, 0.0851], ["Si", 0.5056, 0.4953, 0.0858], ["Si", 0.7477, 0.7525, 0.0899], ["Si", 0.1333, 0.3786, 0.0418], ["Si", 0.372, 0.1189, 0.0425], ["Si", 0.118, 0.8695, 0.0489], ["Si", 0.3812, 0.6333, 0.0449], ["Si", 0.6257, 0.368, 0.034], ["Si", 0.8876, 0.1301, 0.0448], ["Si", 0.634, 0.8841, 0.0439], ["Si", 0.8657, 0.6216, 0.0467], ["Si", 0.0332, 0.2291, 0.9985], ["Si", 0.221, 0.0045, 0.0035], ["Si", 0.9831, 0.7544, 0.0052], ["Si", 0.2875, 0.485, 0.0006], ["Si", 0.47, 0.2504, 0.9916], ["Si", 0.7937, 0.9802, 0.0022], ["Si", 0.516, 0.7518, 0.0007], ["Si", 0.723, 0.5405, 0.9947], ["O", 0.2494, 0.9191, 0.9609], ["O", 0.2235, 0.4572, 0.5793], ["Al", 0.6153, 0.9821, 0.5723], ["Al", 0.6219, 0.6035, 0.8323], ["O", 0.4037, 0.339, 0.7547], ["Al", 0.948, 0.0803, 0.7414], ["Al", 0.4776, 0.636, 0.6741], ["O", 0.8475, 0.0811, 0.6024], ["O", 0.6048, 0.632, 0.9948], ["Ta", 0.6616, 0.2147, 0.6935], ["Ta", 0.8042, 0.7531, 0.538], ["Al", 0.0011, 0.5647, 0.7665], ["O", 0.9678, 0.2856, 0.8575], ["Al", 0.3605, 0.8979, 0.5206], ["O", 0.9158, 0.1884, 0.7845], ["Ta", 0.9924, 0.5016, 0.6735], ["Al", 0.4551, 0.9408, 0.7181], ["O", 0.4588, 0.9118, 0.5673], ["O", 0.9903, 0.2847, 0.9525], ["O", 0.9252, 0.647, 0.7235], ["O", 0.0061, 0.0614, 0.6836], ["O", 0.4374, 0.3324, 0.5651], ["O", 0.2989, 0.5478, 0.855], ["O", 0.1598, 0.3107, 0.7882], ["O", 0.3841, 0.7317, 0.6313], ["O", 0.7259, 0.9056, 0.5411], ["Al", 0.5169, 0.8182, 0.8995], ["O", 0.0025, 0.3619, 0.6413], ["O", 0.394, 0.3925, 0.4589], ["O", 0.1174, 0.069, 0.756], ["Al", 0.0061, 0.3139, 0.8012], ["Ta", 0.2405, 0.7062, 0.8311], ["O", 0.2677, 0.5471, 0.9515], ["O", 0.6459, 0.339, 0.7329], ["O", 0.6242, 0.1287, 0.4579], ["O", 0.0358, 0.4418, 0.7284], ["O", 0.7826, 0.0372, 0.9531], ["Al", 0.0468, 0.3421, 0.9044], ["Al", 0.921, 0.8074, 0.7146], ["O", 0.2774, 0.1692, 0.6969], ["O", 0.1848, 0.7211, 0.5808], ["O", 0.6956, 0.0794, 0.803], ["O", 0.9095, 0.505, 0.4818], ["O", 0.3389, 0.1081, 0.7942], ["O", 0.841, 0.5188, 0.6401], ["O", 0.5322, 0.9332, 0.7757], ["Al", 0.232, 0.9855, 0.7879], ["O", 0.7801, 0.7287, 0.5996], ["O", 0.1206, 0.6275, 0.4612], ["O", 0.7606, 0.5633, 0.8581], ["O", 0.2893, 0.0581, 0.8904], ["O", 0.6032, 0.5117, 0.4798], ["Al", 0.4437, 0.1061, 0.8969], ["O", 0.043, 0.6755, 0.9669], ["O", 0.887, 0.2988, 0.5641], ["O", 0.6083, 0.1381, 0.5737], ["O", 0.623, 0.6482, 0.6474], ["Al", 0.3847, 0.1454, 0.6527], ["Ta", 0.2791, 0.231, 0.7568], ["O", 0.3712, 0.7176, 0.7922], ["O", 0.3069, 0.161, 0.6021], ["O", 0.6179, 0.9039, 0.6258], ["O", 0.1384, 0.724, 0.8853], ["O", 0.7885, 0.1027, 0.7194], ["O", 0.4162, 0.9888, 0.6622], ["O", 0.4849, 0.175, 0.9462], ["Ta", 0.2094, 0.9071, 0.9007], ["O", 0.3494, 0.8028, 0.8813], ["O", 0.9711, 0.7796, 0.5315], ["O", 0.8869, 0.9268, 0.7556], ["O", 0.8872, 0.8633, 0.9849], ["O", 0.1078, 0.1855, 0.5694], ["Ta", 0.1667, 0.9776, 0.6967], ["Ta", 0.274, 0.3016, 0.5604], ["O", 0.736, 0.7134, 0.4818], ["O", 0.3773, 0.5191, 0.6517], ["O", 0.5737, 0.0627, 0.715], ["Al", 0.1028, 0.8374, 0.5561], ["O", 0.3763, 0.3697, 0.9811], ["Ta", 0.9408, 0.1418, 0.5554], ["O", 0.7813, 0.2629, 0.657], ["O", 0.9309, 0.4589, 0.8028], ["O", 0.0829, 0.8378, 0.709], ["O", 0.1314, 0.1181, 0.9884], ["Al", 0.5727, 0.2807, 0.5925], ["O", 0.4882, 0.3985, 0.8951], ["O", 0.0363, 0.9401, 0.9101], ["O", 0.5637, 0.4565, 0.8124], ["O", 0.7563, 0.5701, 0.5475], ["O", 0.8677, 0.8875, 0.4537], ["O", 0.8895, 0.7423, 0.8982], ["O", 0.5038, 0.5689, 0.7286], ["Al", 0.5333, 0.4351, 0.7562], ["O", 0.1256, 0.5993, 0.6561], ["O", 0.9618, 0.0692, 0.4986], ["Al", 0.8618, 0.4396, 0.8561], ["Ta", 0.8559, 0.9249, 0.9109], ["O", 0.114, 0.6457, 0.7946], ["Al", 0.0163, 0.6497, 0.9115], ["O", 0.2456, 0.2669, 0.5011], ["Al", 0.841, 0.3593, 0.616], ["O", 0.8762, 0.8537, 0.6603], ["O", 0.5215, 0.9726, 0.8739], ["Al", 0.8168, 0.1668, 0.8333], ["O", 0.4754, 0.7832, 0.7075], ["Al", 0.5443, 0.0425, 0.8223], ["Al", 0.7362, 0.6697, 0.9042], ["O", 0.6967, 0.8344, 0.9118], ["Al", 0.7168, 0.7935, 0.6497], ["O", 0.4473, 0.9806, 0.4847], ["Al", 0.9358, 0.986, 0.6359], ["O", 0.5221, 0.2351, 0.6511], ["O", 0.7548, 0.3148, 0.4878], ["O", 0.7086, 0.8345, 0.7104], ["O", 0.1882, 0.8888, 0.828], ["O", 0.22, 0.9527, 0.5435], ["Al", 0.1849, 0.0475, 0.5889], ["O", 0.3002, 0.9356, 0.7378], ["O", 0.677, 0.4024, 0.6001], ["Ta", 0.7035, 0.9658, 0.7494], ["O", 0.7692, 0.5563, 0.9452], ["O", 0.2085, 0.3349, 0.8991], ["O", 0.8419, 0.0377, 0.8666], ["Ta", 0.3281, 0.4543, 0.9033], ["Al", 0.7546, 0.4764, 0.4986], ["Al", 0.5029, 0.7121, 0.7592], ["O", 0.0319, 0.9645, 0.5878], ["O", 0.295, 0.7713, 0.4941], ["O", 0.5086, 0.1888, 0.8496], ["Al", 0.4551, 0.8732, 0.6234], ["O", 0.5702, 0.6692, 0.8816], ["O", 0.2028, 0.9667, 0.6385], ["O", 0.6339, 0.7053, 0.7903], ["O", 0.4801, 0.8139, 0.9557], ["Ta", 0.2582, 0.601, 0.6168], ["Al", 0.5794, 0.3356, 0.8529], ["O", 0.9866, 0.4936, 0.8942], ["O", 0.7419, 0.3094, 0.8515], ["Al", 0.7146, 0.5685, 0.6056]]}, "structure_after_r2scan": {"lattice_angstrom": [[10.88, 0.0, 0.0], [0.0, 10.88, 0.0], [0.0, 0.0, 30.664]], "sites_fractional": [["Si", 0.9626, 0.9949, 0.4473], ["Si", 0.284, 0.2903, 0.447], ["Si", 0.004, 0.536, 0.443], ["Si", 0.2289, 0.7231, 0.447], ["Si", 0.5171, 0.0288, 0.442], ["Si", 0.7171, 0.2377, 0.4431], ["Si", 0.5016, 0.4816, 0.44], ["Si", 0.7714, 0.7759, 0.4359], ["Si", 0.1212, 0.3818, 0.4054], ["Si", 0.3726, 0.1359, 0.4009], ["Si", 0.1251, 0.8834, 0.4071], ["Si", 0.3775, 0.6266, 0.402], ["Si", 0.6232, 0.371, 0.3932], ["Si", 0.8687, 0.135, 0.4008], ["Si", 0.6188, 0.8817, 0.3986], ["Si", 0.8788, 0.6357, 0.393], ["Si", 0.003, 0.2534, 0.3572], ["Si", 0.2488, 0.0022, 0.3579], ["Si", 0.0089, 0.7621, 0.3542], ["Si", 0.2506, 0.5, 0.3569], ["Si", 0.4966, 0.2478, 0.3521], ["Si", 0.7511, 0.0028, 0.3549], ["Si", 0.4981, 0.7505, 0.3554], ["Si", 0.7522, 0.5015, 0.3534], ["Si", 0.125, 0.125, 0.3105], ["Si", 0.375, 0.375, 0.3105], ["Si", 0.125, 0.625, 0.3105], ["Si", 0.375, 0.875, 0.3105], ["Si", 0.625, 0.125, 0.3105], ["Si", 0.875, 0.375, 0.3105], ["Si", 0.625, 0.625, 0.3105], ["Si", 0.875, 0.875, 0.3105], ["Si", 0.0, 0.0, 0.2661], ["Si", 0.25, 0.25, 0.2661], ["Si", 0.0, 0.5, 0.2661], ["Si", 0.25, 0.75, 0.2661], ["Si", 0.5, 0.0, 0.2661], ["Si", 0.75, 0.25, 0.2661], ["Si", 0.5, 0.5, 0.2661], ["Si", 0.75, 0.75, 0.2661], ["Si", 0.125, 0.375, 0.2217], ["Si", 0.375, 0.125, 0.2217], ["Si", 0.125, 0.875, 0.2217], ["Si", 0.375, 0.625, 0.2217], ["Si", 0.625, 0.375, 0.2217], ["Si", 0.875, 0.125, 0.2217], ["Si", 0.625, 0.875, 0.2217], ["Si", 0.875, 0.625, 0.2217], ["Si", 0.0, 0.25, 0.1774], ["Si", 0.25, 0.0, 0.1774], ["Si", 0.0, 0.75, 0.1774], ["Si", 0.25, 0.5, 0.1774], ["Si", 0.5, 0.25, 0.1774], ["Si", 0.75, 0.0, 0.1774], ["Si", 0.5, 0.75, 0.1774], ["Si", 0.75, 0.5, 0.1774], ["Si", 0.125, 0.125, 0.133], ["Si", 0.375, 0.375, 0.133], ["Si", 0.125, 0.625, 0.133], ["Si", 0.375, 0.875, 0.133], ["Si", 0.625, 0.125, 0.133], ["Si", 0.875, 0.375, 0.133], ["Si", 0.625, 0.625, 0.133], ["Si", 0.875, 0.875, 0.133], ["Si", 0.0005, 0.9983, 0.091], ["Si", 0.2526, 0.2472, 0.0882], ["Si", 0.0017, 0.4962, 0.0876], ["Si", 0.2515, 0.7453, 0.0897], ["Si", 0.5029, 0.9997, 0.0877], ["Si", 0.7488, 0.2495, 0.0852], ["Si", 0.5058, 0.4927, 0.0857], ["Si", 0.7487, 0.7505, 0.09], ["Si", 0.1305, 0.3722, 0.042], ["Si", 0.369, 0.1128, 0.0427], ["Si", 0.1159, 0.8629, 0.0488], ["Si", 0.3793, 0.6275, 0.0444], ["Si", 0.623, 0.3609, 0.0336], ["Si", 0.8842, 0.1228, 0.0445], ["Si", 0.6316, 0.878, 0.0433], ["Si", 0.862, 0.6147, 0.047], ["Si", 0.0321, 0.2192, 0.9999], ["Si", 0.2185, 0.9972, 0.004], ["Si", 0.9806, 0.7454, 0.0062], ["Si", 0.2835, 0.4782, 0.0012], ["Si", 0.4663, 0.2407, 0.9915], ["Si", 0.7912, 0.9714, 0.0017], ["Si", 0.516, 0.7429, 0.0006], ["Si", 0.7207, 0.5303, 0.9957], ["O", 0.2495, 0.9097, 0.9613], ["O", 0.2299, 0.4353, 0.5775], ["Al", 0.6236, 0.9611, 0.5728], ["Al", 0.6241, 0.5789, 0.8328], ["O", 0.4052, 0.3112, 0.7568], ["Al", 0.9517, 0.0543, 0.744], ["Al", 0.4845, 0.6105, 0.673], ["O", 0.8563, 0.065, 0.605], ["O", 0.6046, 0.6246, 0.9919], ["Ta", 0.6664, 0.1886, 0.6941], ["Ta", 0.8124, 0.735, 0.5373], ["Al", 0.0052, 0.5378, 0.7673], ["O", 0.9724, 0.2678, 0.8603], ["Al", 0.3671, 0.8862, 0.5195], ["O", 0.919, 0.1608, 0.7873], ["Ta", 0.0005, 0.4795, 0.6741], ["Al", 0.457, 0.9118, 0.7169], ["O", 0.4685, 0.8895, 0.5661], ["O", 0.987, 0.2761, 0.9542], ["O", 0.9289, 0.6209, 0.7241], ["O", 0.0088, 0.0384, 0.6862], ["O", 0.4435, 0.3073, 0.565], ["O", 0.3038, 0.5249, 0.8588], ["O", 0.1623, 0.2765, 0.7894], ["O", 0.3911, 0.7089, 0.6308], ["O", 0.7401, 0.8902, 0.5432], ["Al", 0.5172, 0.7994, 0.8995], ["O", 0.0072, 0.3364, 0.6434], ["O", 0.3904, 0.3911, 0.4583], ["O", 0.1249, 0.041, 0.7577], ["Al", 0.0099, 0.2864, 0.8046], ["Ta", 0.2437, 0.6782, 0.8333], ["O", 0.2617, 0.536, 0.9513], ["O", 0.6445, 0.3098, 0.7342], ["O", 0.623, 0.1263, 0.4578], ["O", 0.0459, 0.4198, 0.7287], ["O", 0.7788, 0.0232, 0.9517], ["Al", 0.0509, 0.3271, 0.9067], ["Al", 0.9134, 0.7822, 0.7155], ["O", 0.285, 0.143, 0.6985], ["O", 0.1928, 0.701, 0.5803], ["O", 0.6889, 0.0553, 0.8027], ["O", 0.9064, 0.5059, 0.481], ["O", 0.3552, 0.0731, 0.7937], ["O", 0.8512, 0.4983, 0.6384], ["O", 0.5339, 0.9051, 0.7746], ["Al", 0.2404, 0.9538, 0.7886], ["O", 0.7882, 0.7081, 0.5994], ["O", 0.1187, 0.6249, 0.4599], ["O", 0.7618, 0.5381, 0.8589], ["O", 0.288, 0.0355, 0.8879], ["O", 0.5984, 0.5107, 0.4781], ["Al", 0.4408, 0.0857, 0.8974], ["O", 0.042, 0.6657, 0.9681], ["O", 0.8933, 0.2786, 0.5647], ["O", 0.6165, 0.1166, 0.5754], ["O", 0.6311, 0.6253, 0.6473], ["Al", 0.3885, 0.1209, 0.6532], ["Ta", 0.2843, 0.2, 0.7585], ["O", 0.3724, 0.6914, 0.7926], ["O", 0.3108, 0.14, 0.6031], ["O", 0.6232, 0.8807, 0.626], ["O", 0.1398, 0.7029, 0.8865], ["O", 0.7915, 0.0777, 0.7213], ["O", 0.4175, 0.9626, 0.6613], ["O", 0.4766, 0.1612, 0.9462], ["Ta", 0.21, 0.8851, 0.902], ["O", 0.3505, 0.7794, 0.8822], ["O", 0.9796, 0.7609, 0.5309], ["O", 0.8886, 0.9032, 0.7577], ["O", 0.8854, 0.8537, 0.9841], ["O", 0.1139, 0.1667, 0.5692], ["Ta", 0.166, 0.949, 0.6982], ["Ta", 0.2796, 0.2789, 0.5592], ["O", 0.7364, 0.7064, 0.4818], ["O", 0.388, 0.4949, 0.6481], ["O", 0.5803, 0.0296, 0.7129], ["Al", 0.1134, 0.8183, 0.5541], ["O", 0.3744, 0.3632, 0.9788], ["Ta", 0.9463, 0.1214, 0.5561], ["O", 0.7839, 0.2457, 0.6587], ["O", 0.9336, 0.431, 0.803], ["O", 0.0796, 0.8116, 0.71], ["O", 0.13, 0.1095, 0.987], ["Al", 0.5788, 0.2599, 0.593], ["O", 0.4959, 0.3815, 0.8969], ["O", 0.037, 0.9179, 0.9096], ["O", 0.5653, 0.4318, 0.8131], ["O", 0.7526, 0.5554, 0.5465], ["O", 0.8673, 0.8811, 0.4541], ["O", 0.8892, 0.7221, 0.8984], ["O", 0.5021, 0.5399, 0.7278], ["Al", 0.534, 0.4089, 0.7573], ["O", 0.1365, 0.572, 0.6554], ["O", 0.9661, 0.0585, 0.4981], ["Al", 0.8661, 0.4164, 0.8573], ["Ta", 0.8545, 0.9042, 0.912], ["O", 0.1181, 0.6152, 0.7968], ["Al", 0.0167, 0.6322, 0.9134], ["O", 0.2524, 0.2507, 0.4998], ["Al", 0.8477, 0.3377, 0.6167], ["O", 0.8826, 0.8329, 0.6599], ["O", 0.5179, 0.9525, 0.8727], ["Al", 0.8102, 0.1395, 0.8334], ["O", 0.4823, 0.7553, 0.7071], ["Al", 0.5316, 0.0237, 0.8206], ["Al", 0.7372, 0.6492, 0.9047], ["O", 0.6964, 0.8148, 0.912], ["Al", 0.7246, 0.7709, 0.6491], ["O", 0.4505, 0.9747, 0.4847], ["Al", 0.9439, 0.9642, 0.6362], ["O", 0.5265, 0.21, 0.6519], ["O", 0.7541, 0.3117, 0.4867], ["O", 0.7233, 0.8043, 0.7114], ["O", 0.1905, 0.8601, 0.8281], ["O", 0.2295, 0.9368, 0.5453], ["Al", 0.1886, 0.0293, 0.5899], ["O", 0.3029, 0.9047, 0.7374], ["O", 0.6836, 0.3814, 0.6006], ["Ta", 0.7046, 0.9393, 0.7505], ["O", 0.7708, 0.538, 0.9462], ["O", 0.2123, 0.3148, 0.9012], ["O", 0.841, 0.0118, 0.8657], ["Ta", 0.3336, 0.4312, 0.9081], ["Al", 0.7503, 0.4723, 0.4955], ["Al", 0.5027, 0.6834, 0.7591], ["O", 0.0364, 0.9457, 0.5865], ["O", 0.2915, 0.765, 0.4931], ["O", 0.507, 0.17, 0.8504], ["Al", 0.4612, 0.8498, 0.622], ["O", 0.5735, 0.6516, 0.8806], ["O", 0.1983, 0.9476, 0.6397], ["O", 0.6361, 0.674, 0.7887], ["O", 0.4794, 0.8039, 0.9552], ["Ta", 0.2655, 0.5777, 0.6148], ["Al", 0.5816, 0.3141, 0.8549], ["O", 0.9899, 0.4771, 0.8948], ["O", 0.7435, 0.2839, 0.8516], ["Al", 0.7223, 0.5482, 0.6048]]}, "definitions": "The barrier for holes is the channel's valence edge less the insulator's, and that for electrons is the insulator's conduction edge less the channel's. By our own rule, the glass's valence edge passes over one filled level for every 20 anions, which in oxides usually puts it 0.2 to 0.7 eV under the highest, and with nitrogen can put it further. Its conduction edge passes over up to as many empty levels that are spread over fewer than ten atoms.", "run_times": ["r²SCAN and HSE06 on the channel's crystal in our DFT code (8 atoms): 26 s on 16 vCPUs (Intel Xeon).", "melt, quench and vibrations of the glass with PET-MAD, 6 runs (112 atoms): 2,034 to 2,178 s each on 4 vCPUs (AMD EPYC).", "r²SCAN relaxation of the glass in our DFT code, 6 runs (112 atoms): 104 to 454 s each on 16 vCPUs (AMD EPYC, Intel Xeon).", "levels of the glass in our DFT code, once with HSE06 and twice with dielectric-dependent PBE0, 6 runs (112 atoms): 170 to 621 s each on 16 vCPUs (AMD EPYC, Intel Xeon).", "melt and quench of the insulator on the channel with PET-MAD, 10 runs (227 atoms): 922 to 2,918 s each on 16 vCPUs (AMD EPYC).", "r²SCAN relaxation of the stack in our DFT code, 10 runs (227 atoms): 101 to 297 s each on 16 vCPUs (AMD EPYC, Intel Xeon)."]}